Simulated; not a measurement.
{"material": "A free film of polar orthorhombic (Pca2₁) HfO2 with (111) faces, 5 layers of cations thick, at its crystal's own lattice, with 3 × (H2O taken up) on each face of the cell", "series": ["A free film of polar orthorhombic (Pca2₁) HfO2 with (111) faces, 5 layers of cations thick, at its crystal's own lattice, with both faces ended alike. What changes is the ending.", "A free film of HfO2 with faces that come from the fluorite cube's {111}, 5 layers of cations thick, at its crystal's own lattice, with 3 × (H2O taken up) on each face of the cell. What changes is the phase and its face.", "A free film of polar orthorhombic (Pca2₁) HfO2 with (111) faces, 5 layers of cations thick, at its crystal's own lattice, with n × (H2O taken up) on each face of the cell. What changes is the number n.", "A free film of a compound in the phase polar orthorhombic (Pca2₁) with (111) faces, 5 layers of cations thick, at its crystal's own lattice, with 3 × (H2O taken up) on each face of the cell. What changes is the compound.", "A free film of polar orthorhombic (Pca2₁) HfO2 with (111) faces, 5 layers of cations thick, at its crystal's own lattice, with 3 × (H2O taken up) on each face of the cell. What changes is what cancels the polarisation's bound charge."], "method": "Plane-wave PAW DFT in VASP 6.6.1, with static nuclei and a 600 eV cutoff, on a neutral periodic film of Hf20O46H12 with 14 Å of vacuum and a dipole correction. It was cut from the crystal's r²SCAN+rVV10 structure (indexed on a cell of 5.225, 5.015 and 5.038 Å at 90.0°, 90.0° and 90.0°), with a face of 7.108 × 7.242 Å at 60.8°. Energies are on a 1×2 k-mesh that is shifted off Γ. Levels are on a 2×2 one with Γ, which can miss a band's edge, and so are HSE06's energies, as differences from r²SCAN+rVV10's. One-shot HSE06 is HSE06's energy and levels on r²SCAN+rVV10's orbitals, without self-consistency. There is no vibrational energy, substrate or electrode. The learned potential PET-MAD, with an electrostatic term of ours, relaxed 1318 arrangements of a face on 1 cut of the crystal, with the inside held, and then 48 whole films. With its steps, r²SCAN+rVV10 relaxed 3 structures, and this is the lowest that keeps the phase. The others ended +0.06 and +0.14 eV from it. No larger cell was searched, and no other phase unless the film fell into it. Every atom was free, with no symmetry. The other functionals' values are single points on that structure and on its crystal's. By our own marks, a film keeps its phase if at most a twentieth of its middle layers' bonds break, as few are new, and as vectors they lie within 0.35 Å of the crystal's on average. A bond that moves by over 1.2 Å counts as broken.", "known_errors": ["r²SCAN+rVV10's adsorption energies of water, with no vibrations, against 10 heats measured on oxides' powders: 39% off on average (our mark is 25%), and 10 are too large in size; the changes between them are 59% off (mark 50%), and 26 of 33 go the right way. This missed our marks.", "r²SCAN+rVV10's adsorption energies of water and ammonia, with no vibrations, against 6 from thermal desorption off single faces of TiO2 and MgO: 24% off on average (our mark is 25%), and 5 are too large in size; the changes between them are 40% off (mark 50%), and 6 of 6 go the right way. This met our marks.", "r²SCAN+rVV10's surface energies with water, against 7 measured on powders: 62% off on average (our mark is 25%), and 0 are too large in size; the changes between them are 92% off (mark 50%), and 13 of 17 go the right way. This missed our marks.", "The crystals' ionisation energies in HSE06, one-shot or self-consistent, against 9 from photoemission on oxides and GaN: 7% off on average (our mark is 10%), and 3 are too large in size; the changes between them are 71% off (mark 50%), and 24 of 27 go the right way. This missed our marks.", "A search with twice the effort, from another seed, found a lower form, by over 0.02 J/m², in 3 of 34 films with an ending or moved ions that keep their phase. The largest gain was 0.09 J/m², or 8% of their mean surface energy.", "The records give the forms so found, but a film with no such start may have missed as much.", "With hydrogen on the faces, the levels depend on which of several nearly tied arrangements is lowest. In 33 of our first 94 watered films with several forms, those within 0.1 eV of each other differed by over 0.5 eV in the vacuum's step, and by up to 1.9 eV, or 30% of an ionisation energy.", "In PBEsol, Quantum ESPRESSO's energies for each area differ from VASP's by 1.1% on average, in 82 of our bare films.", "On average over the 348 of our bare HfO2 films that had both, one-shot HSE06 differs from self-consistent HSE06 by 0.3% in the energy for each area, +0.05 eV (+0.6%) in the ionisation energy and +0.13 eV (+2.5%) in the gap.", "Another code, our DFT code, with its own PAW files, puts the polar, antipolar and tetragonal crystals' r²SCAN+rVV10 energies over the monoclinic's within 2.1 meV per cation of VASP's, and within 3.5%."], "doubts": ["Some of these results are doubtful; see the notes after them."], "thickness_at_the_crystal's_density_nm": 1.47, "r²SCAN+rVV10_phase": "Of the 53 bonds that its middle has as cut, it has broken 0, and it has made 0 new. As vectors they lie 0.12 Å from the crystal's. The coordination there is 6.6. So it keeps its phase.", "energies": {"about": "The film's energy over that of its crystal and the gases, for the area of its two faces, so it's their mean. The cell takes up 6 H2O, as free molecules at 0 K.", "excess_energy_J_per_m2": {"r²SCAN+rVV10": 0.166, "r²SCAN": 0.067, "PBEsol": 0.019, "LDA": -0.178, "one-shot HSE06": 0.119}, "the_compound's_usual_phase": "monoclinic (P2₁/c)", "the_film's_energy_over_that_phase's_crystal_and_the_gases_meV_per_cation": {"r²SCAN+rVV10": 91.4, "r²SCAN": 80.5, "PBEsol": 65.3, "LDA": -1.2, "one-shot HSE06": 105.2}, "its_own_crystal's_part_of_that_meV_per_cation": {"r²SCAN+rVV10": 44.8, "r²SCAN": 61.7, "PBEsol": 60.0, "LDA": 48.6, "one-shot HSE06": 71.9}, "coverage": "6.68 × (H2O taken up) per nm²", "energy_of_the_change_from_the_bare_film_eV": {"for": "each (H2O taken up)", "r²SCAN+rVV10": -1.492, "r²SCAN": -1.341, "PBEsol": -1.311, "LDA": -1.725, "one-shot HSE06": -1.157, "methods_agree_on_the_sign": "yes"}}, "r²SCAN+rVV10_stress": {"about": "The film's stress beyond its crystal's, as the mean of its two faces. It's positive where a face would shrink, and x is along the cell's first axis.", "excess_stress_N_per_m": {"xx": -1.15, "yy": -0.14, "xy": -0.49}}, "r²SCAN+rVV10_polarisation": {"the_crystal's_bound_charge_by_formal_charges": "0.91 e on each face of the cell (33 μC/cm²), positive on the bottom", "cations'_mean_shift_against_the_anions_along_x_y_and_the_normal_A": {"in_the_crystal": [0.204, -0.114, -0.168], "in_the_film's_middle": [0.194, -0.091, -0.056]}, "about_that_shift": "The film's is the crystal's, plus the mean change in each middle cation's offset from the centre of the 8 anions that are its nearest in the unstrained crystal. ", "that_shift_in_the_middle_along_the_crystal's_as_percent_of_it": 72}, "levels_eV": {"the_top's_vacuum_over_the_bottom's": {"r²SCAN+rVV10": 2.1, "r²SCAN": 2.1, "PBEsol": 1.92, "LDA": 1.91}, "about_the_edges": "Against the vacuum beside each face. The film's own edges are its last filled and first empty levels, wherever in the film they lie. The crystal's edges are those of the bulk, placed by the mean potential at the middle layers' cations, so they leave out surface states and confinement.", "the_film's_own_edges": {"r²SCAN+rVV10": {"top": {"ionisation_energy": 7.0, "electron_affinity": 3.22}, "bottom": {"ionisation_energy": 4.9, "electron_affinity": 1.13}, "gap": 3.77}, "one-shot HSE06": {"top": {"ionisation_energy": 7.77, "electron_affinity": 3.01}, "bottom": {"ionisation_energy": 5.68, "electron_affinity": 0.91}, "gap": 4.76}}, "the_crystal's_edges": {"r²SCAN+rVV10": {"top": {"ionisation_energy": 7.61, "electron_affinity": 2.64}, "bottom": {"ionisation_energy": 5.52, "electron_affinity": 0.54}, "gap": 4.98}, "one-shot HSE06": {"top": {"ionisation_energy": 8.37, "electron_affinity": 2.14}, "bottom": {"ionisation_energy": 6.27, "electron_affinity": 0.04}, "gap": 6.23}}, "change_in_the_crystal's_ionisation_energy_from_the_bare_film_as_the_faces'_mean": {"r²SCAN+rVV10": -0.84, "one-shot HSE06": -0.83, "methods_agree_on_the_sign": "yes"}}, "r²SCAN+rVV10_structure": {"about": "Coordinations are Hoppe's effective ones, with their weighted bond lengths. An anion's charge is Bader's, with its hydrogens'. A face's anions are those down to 1.2 Å under its outer layer of cations.", "space_group_within_0.05_A": "P1", "its_cut_leaves_two_like_faces": false, "the_crystal": {"coordination": 6.8, "bond_A": 2.131, "bader_charge_e": 2.67, "anions": ["4 O on 3 cations at 2.10 Å, -1.32 e", "4 O on 4 cations at 2.17 Å, -1.34 e"]}, "layers_of_cations_from_the_top": {"coordination": [6.6, 6.6, 6.6, 6.5, 6.3], "bond_A": [2.125, 2.12, 2.121, 2.117, 2.111], "bader_charge_e": [2.67, 2.66, 2.66, 2.66, 2.66]}, "spacings_between_them_A": [2.951, 2.959, 2.964, 2.978], "their_changes_from_the_crystal's_percent": [0.4, 0.7, 0.9, 1.3], "each_face's_anions_and_any_foreign_ones_inside": {"top": ["4 O on 3 cations at 2.10 Å, -1.31 e", "2 O on 4 cations at 2.18 Å, -1.34 e", "2 OH on 1 cation at 2.08 Å, -0.68 e", "2 OH on 2 cations at 2.11 Å, -0.67 e", "1 OH2 on 1 cation at 2.31 Å, +0.03 e"], "bottom": ["4 O on 3 cations at 2.11 Å, -1.32 e", "2 O on 4 cations at 2.19 Å, -1.34 e", "2 OH on 1 cation at 2.08 Å, -0.69 e", "1 OH on 2 cations at 2.14 Å, -0.69 e", "1 OH on 3 cations at 2.32 Å, -0.71 e", "1 OH2 on 1 cation at 2.32 Å, -0.01 e"]}, "cell_A": [[7.108, 0.0, 0.0], [3.538, 6.319, 0.0], [0.0, 0.0, 31.3]], "fractional_positions": {"H": "0.8150 0.5507 0.7759; 0.9918 0.7784 0.7758; 0.5666 0.3862 0.7716; 0.2126 0.7615 0.7715; 0.3220 0.3166 0.7491; 0.7605 0.8378 0.7409; 0.2679 0.9607 0.2630; 0.7190 0.9313 0.2535; 0.4804 0.6702 0.2445; 0.8544 0.5146 0.2428; 0.0718 0.5265 0.2391; 0.0890 0.8218 0.2241", "O": "0.0588 0.8668 0.7706; 0.4325 0.4820 0.7580; 0.8795 0.6071 0.7568; 0.2626 0.2437 0.7315; 0.7196 0.9669 0.7227; 0.8039 0.3060 0.7120; 0.3163 0.8537 0.7115; 0.1383 0.6376 0.6922; 0.6720 0.6736 0.6736; 0.1280 0.1781 0.6627; 0.5114 0.2600 0.6616; 0.9263 0.9497 0.6376; 0.4043 0.6337 0.6256; 0.9843 0.5356 0.6208; 0.4676 0.9870 0.6182; 0.8042 0.3290 0.5984; 0.3313 0.3513 0.5785; 0.7869 0.8659 0.5695; 0.1747 0.9469 0.5671; 0.5889 0.6350 0.5408; 0.0599 0.3229 0.5309; 0.6456 0.2241 0.5267; 0.1306 0.6735 0.5264; 0.4632 0.0166 0.5043; 0.9904 0.0352 0.4837; 0.4436 0.5513 0.4744; 0.8379 0.6341 0.4726; 0.2452 0.3208 0.4468; 0.7196 0.0079 0.4363; 0.3016 0.9132 0.4319; 0.7918 0.3601 0.4315; 0.1240 0.7029 0.4099; 0.6506 0.7215 0.3894; 0.5030 0.3194 0.3804; 0.1015 0.2442 0.3786; 0.9106 0.0034 0.3504; 0.3787 0.6975 0.3411; 0.4522 0.0468 0.3376; 0.9613 0.6065 0.3359; 0.7770 0.3952 0.3120; 0.3207 0.4037 0.2968; 0.7621 0.9405 0.2823; 0.1427 0.0251 0.2820; 0.5544 0.7415 0.2561; 0.0098 0.4331 0.2473; 0.1611 0.6970 0.2415", "Hf": "0.9940 0.9844 0.7006; 0.9861 0.4650 0.6968; 0.4787 0.5283 0.6944; 0.4580 0.0126 0.6862; 0.6623 0.6658 0.6037; 0.6479 0.1619 0.6028; 0.1404 0.2138 0.5977; 0.1278 0.7024 0.5967; 0.3210 0.3554 0.5097; 0.3067 0.8474 0.5080; 0.8014 0.8987 0.5046; 0.7884 0.3876 0.5004; 0.9770 0.0404 0.4138; 0.9674 0.5352 0.4133; 0.4590 0.5899 0.4102; 0.4453 0.0754 0.4067; 0.6233 0.2286 0.3218; 0.6367 0.7299 0.3201; 0.1217 0.2848 0.3144; 0.1179 0.7534 0.3071"}}, "notes_on_the_results": {"doubts": ["By formal charges, the crystal's polarisation and any moved ions leave over 11 μC/cm² on each face. So its energy and stress include those of the field and the changed polarisation throughout it, and aren't its faces' own."]}, "run_times": ["a crystal's r²SCAN+rVV10 relaxation in VASP, with steps from PET-MAD, 6 runs (12 atoms): 264 to 519 s each on 8 vCPUs (AMD EPYC).", "a search of the faces with the learned potential PET-MAD, 5 runs (60 to 78 atoms): 342 to 1,565 s each on 16 vCPUs (AMD EPYC, Intel Xeon).", "a film's r²SCAN+rVV10 relaxation in VASP, with steps from PET-MAD, 6 runs (60 to 78 atoms): 754 to 940 s each on 16 vCPUs (AMD EPYC).", "relaxations with the learned potential PET-MAD, 2 runs (60 to 78 atoms): 57 to 81 s each on 8 vCPUs (AMD EPYC, Intel Xeon).", "a film's single points in VASP, in r²SCAN+rVV10, r²SCAN, PBEsol and the LDA, with Bader's charges by critic2, 2 runs (60 to 78 atoms): 958 to 1,239 s each on 16 vCPUs (AMD EPYC, Intel Xeon).", "a film's one-shot HSE06 single point in VASP, after one in r²SCAN+rVV10 (78 atoms): 1,207 s on 32 vCPUs (AMD EPYC).", "a crystal's single points in VASP, in r²SCAN+rVV10, r²SCAN, PBEsol and the LDA, with Bader's charges by critic2, 2 runs (12 atoms): 207 to 257 s each on 8 vCPUs (AMD EPYC).", "a crystal's one-shot HSE06 single point in VASP, after one in r²SCAN+rVV10, 3 runs (12 atoms): 124 to 188 s each on 8 vCPUs (AMD EPYC).", "a crystal's r²SCAN+rVV10 relaxation in VASP, with steps from PET-MAD, 3 runs (12 to 24 atoms): 415 to 482 s each on 16 vCPUs (AMD EPYC).", "a crystal's single points in VASP, in r²SCAN+rVV10, r²SCAN, PBEsol and the LDA, with Bader's charges by critic2 (12 atoms): 176 s on 16 vCPUs (AMD EPYC).", "a film's one-shot HSE06 single point in VASP, after one in r²SCAN+rVV10 (60 atoms): 1,053 s on 16 vCPUs (AMD EPYC).", "a molecule's r²SCAN+rVV10 relaxation in VASP, and its single points in the other functionals (3 atoms): 457 s on 16 vCPUs (AMD EPYC)."]}